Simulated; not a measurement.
{"formula": "K3PO3S", "space_group": "P2_1/m", "property": "band gap", "method": {"name": "HSE06, without phonons or spin–orbit coupling, but for the values that name the coupling", "program": "dft", "known_error": "In our tests on crystals other than halides to which it gave 4 to 6 eV, HSE06 missed 14 measured band gaps by 0.4 eV on average, nearly always too narrow, and 28 edges of absorption by as much, either way."}, "notes": ["Coordinates of k are in the reciprocal axes of the conventional cell."], "values": {"band_gap_eV": 5.24, "gap_type": "indirect", "valence_top_at": "zone-boundary point k = (0.5, 0, −0.5)", "conduction_bottom_at": "Γ", "least_direct_gap_eV": 5.27, "least_direct_gap_at": "Γ", "band_gap_with_spin_orbit_eV": 5.24}, "structure": {"cell": {"a": 6.347, "b": 5.754, "c": 8.6, "beta": 101.45}, "sites": [["K", "2e", 0.1781, 0.25, 0.0314], ["K", "2e", 0.2502, 0.25, 0.5055], ["K", "2e", 0.7168, 0.25, 0.2328], ["P", "2e", 0.8167, 0.25, 0.7058], ["O", "2e", 0.7018, 0.25, 0.5315], ["O", "4f", 0.0463, 0.5306, 0.2517], ["S", "2e", 0.5826, 0.25, 0.848]], "relaxed_in": "r²SCAN", "starting_structure": "a calculated one from the Open Quantum Materials Database"}, "ground_state": {"method": "r²SCAN", "program": "dft", "energy_above_hull_meV_per_atom": 0, "band_gap_eV": 4.57, "magnetic_order": "none"}, "notes_on_the_results": {"notes": ["Spin–orbit coupling doesn't change the gap in r²SCAN on this structure, and so is taken not to change HSE06's."]}, "run_times": {"this_property": ["HSE06 single point with band energies (16 atoms, 18 k-points, bands at 7 k-points): 19 s on 16 vCPUs (Intel Xeon).", "r²SCAN+SOC single point with band energies (16 atoms, 36 k-points, with a search for the band edges over many further k-points): 15 s on 16 vCPUs (Intel Xeon).", "Together these used 9.1 vCPU-minutes.", "Of these, the runs added for a study of the band edges with spin–orbit coupling (methods run: r²SCAN+SOC) used 4.0 vCPU-minutes.", "A calculation may also rest on runs that weren't added for it."]}}